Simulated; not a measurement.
{"material": "amorphous SiO₂/largely crystalline HfO₂ with an oxide layer of 50% Al and 50% Ge", "family": "dipole layers between amorphous silica and largely crystalline hafnia", "design": {"dopant": "Ge", "codopant": "Al", "share": 50}, "added_cations_1e14_per_cm2": {"Al": 3.63, "Ge": 3.63}, "method": "Learned potentials made this structure. NEP89 quenched the two films, and PET-MAD relaxed them, and then, with every mass set to 25 u, melted the middle of the stack at 5000 K, held it at 3200 K for 4.5 ps, cooled it to 1400 K in 9 ps and then to 100 K, and relaxed it. r²SCAN at 500 eV (PAW, Γ point, dipole correction) then relaxed it for up to 12 steps, towards 0.12 eV/Å. Atoms tagged 0 stayed where the potentials put them, and those tagged 2 moved as one body. The undoped stacks' and crystalline oxides' values were calculated beforehand in the DFT code, with the same PAW files. A threshold shift is the vacuum step of a blank, which is the same stack with a layer of HfO₂, less this stack's.", "check_against_measurements": "This method missed its check: for six elements, differences between mean shifts were 0.32 V off, where 0.25 was allowed and predicting no change gives 0.44. That supports a large change's direction, and not its size. The other quantities are unchecked. Measured with Al alone, in other stacks: +40 mV for each 10¹⁴/cm² (Suarez-Segovia et al., IEEE Electron Device Letters), and +0.12 V for 0.56 nm of its oxide (Zheng et al., IEEE Transactions on Electron Devices, 2022). No measured shift was compared for Ge.", "limits": "There is no silicon channel, gate metal or fixed charge, and the layer was put at the interface by hand. The potentials have no explicit long-range electrostatics. PET-MAD's energies favour large dipoles more than r²SCAN's do, so it probably exaggerates differences between layers. The slab's free faces can set its gap. The melt's height is fixed by an assumed volume for each oxide, which the added thickness mostly repeats.", "note": "This is one small glass. Its step scatters from glass to glass by 0.6 to 1.2 V, depending on the layer, so only the mean of many is a prediction. A state's shares are as the DFT code divides it among the atoms, and another division would give other shares.", "zero_of_the_shifts": "The blank only adds HfO₂ to HfO₂, which should shift nothing, yet its vacuum step lies 0.26 ± 0.05 V from that of the stack with no layer, for an unknown cause. So the zero of these shifts is unsure by about that much, and those from the blank were mostly more negative than the measured ones.", "threshold_shift_of_all_cells_V": {"mean": 0.237, "standard_error": 0.084, "cells": 124, "mean_from_the_stack_with_no_layer": 0.502}, "r2SCAN": {"vacuum_step_hafnia_less_silica_eV": -2.812, "slab_gap_eV": 3.201, "highest_filled_state_shares": {"Si": 0.03, "O": 0.95, "Hf": 0.0, "Al": 0.02, "Ge": 0.0}, "lowest_empty_state_shares": {"Si": 0.0, "O": 0.39, "Hf": 0.61, "Al": 0.0, "Ge": 0.0}, "threshold_shift_V": 1.571, "largest_force_left_eV_per_angstrom": 0.077, "dopants": {"Al": {"effective_coordination_number": 4.17, "oxygen_bond_angstrom": 1.784, "share_of_its_oxygens_on_Si": 0.27, "share_of_its_oxygens_on_Hf": 0.53}, "Ge": {"effective_coordination_number": 3.89, "oxygen_bond_angstrom": 1.748, "share_of_its_oxygens_on_Si": 0.19, "share_of_its_oxygens_on_Hf": 0.62}}, "Si_O_Si_bridges": 44, "oxygens_on_one_Si": 8, "O_O_bonds": 0}, "structure_from_the_learned_potentials": {"cell_angstrom": [10.5, 10.5, 29.0], "elements": "Si Si O O O O Si Si O Si Si Si O O Si O O O O O Si Si Si O Si Si O O Si Si O Si O O O O O Si Si O O O O O O O O O O O Si O Si O O O Si O O O Si O O O O O O O O Si Si O O O O O Hf Hf Hf O O O Hf O O O O O Hf O Hf O Hf O O O O Hf O O Hf O Hf Hf Hf O O Hf Hf O Hf O O O O O Hf O O O O O Hf Hf Hf O Hf O Hf O O O O O O Hf O O O O O Hf O Hf O Al O O Ge O O O O O Al O Ge O O O O Ge O Ge Al Al", "tags": "1110111010001000001010101001111100010000111001100100101001011110011001011121111112121222212121211222122211121122221211122121211222111122222211211111111111111111111111", "positions_angstrom": [[1.793, 2.307, 12.223], [8.126, 1.073, 9.308], [1.7, 5.644, 9.592], [2.651, 1.291, 7.309], [9.192, 0.974, 17.814], [9.181, 9.964, 15.087], [4.386, 8.35, 12.248], [8.625, 1.405, 6.199], [3.737, 9.171, 13.502], [2.862, 2.906, 7.239], [1.826, 6.92, 8.592], [10.411, 3.842, 6.15], [2.732, 0.994, 12.494], [6.499, 3.457, 7.473], [7.624, 4.631, 7.517], [4.256, 3.054, 6.318], [7.015, 5.874, 6.693], [8.949, 10.359, 5.777], [5.9, 8.801, 11.969], [7.37, 8.236, 5.651], [0.184, 0.352, 11.055], [3.783, 0.12, 7.346], [2.702, 4.436, 9.978], [3.461, 9.398, 6.315], [7.403, 8.155, 11.914], [7.291, 8.768, 8.857], [8.755, 1.414, 7.843], [7.735, 6.641, 12.479], [8.406, 5.209, 12.871], [7.538, 4.043, 10.427], [0.323, 1.787, 11.835], [2.818, 0.022, 13.829], [2.096, 7.242, 5.446], [6.136, 8.044, 7.967], [7.091, 1.838, 5.713], [6.414, 8.121, 15.141], [9.135, 4.276, 7.062], [0.604, 6.722, 5.933], [6.324, 7.329, 6.504], [3.176, 3.6, 8.698], [3.123, 4.454, 15.459], [0.099, 9.668, 12.091], [7.522, 2.442, 10.016], [7.843, 4.937, 9.08], [9.776, 2.42, 5.568], [7.669, 8.098, 10.294], [1.572, 8.341, 9.271], [1.421, 3.504, 6.733], [3.222, 7.095, 7.769], [8.714, 4.381, 11.504], [3.409, 7.758, 6.291], [8.639, 8.682, 7.898], [4.834, 5.237, 11.841], [4.869, 7.239, 5.782], [3.403, 8.717, 11.022], [10.0, 7.893, 5.668], [8.78, 8.806, 6.25], [1.557, 0.185, 10.153], [7.026, 10.352, 9.105], [6.204, 4.559, 11.253], [2.771, 4.445, 13.878], [3.961, 5.255, 10.508], [2.227, 3.345, 11.054], [5.224, 0.85, 7.122], [3.758, 9.966, 8.807], [1.954, 5.805, 13.513], [4.171, 4.33, 13.034], [0.204, 5.249, 5.313], [0.657, 6.54, 7.551], [2.588, 9.474, 9.85], [5.748, 2.313, 6.601], [9.347, 0.48, 10.162], [5.892, 7.574, 17.983], [6.426, 2.426, 20.064], [8.061, 2.534, 23.682], [3.572, 0.949, 14.926], [7.309, 5.897, 18.151], [4.954, 4.251, 19.618], [4.677, 7.647, 19.656], [3.804, 1.044, 17.788], [1.4, 10.105, 14.454], [2.811, 6.039, 23.675], [0.171, 7.988, 19.383], [0.002, 2.537, 23.625], [8.62, 7.334, 18.974], [8.063, 6.033, 23.677], [2.804, 9.538, 23.679], [10.456, 7.79, 21.668], [9.207, 7.786, 23.254], [6.54, 5.418, 16.184], [6.62, 9.534, 22.154], [1.202, 2.538, 20.015], [9.208, 0.783, 23.257], [0.249, 9.133, 17.61], [7.733, 4.28, 21.865], [10.337, 7.759, 14.106], [8.229, 3.007, 16.332], [3.954, 0.785, 23.255], [5.206, 0.784, 21.67], [7.736, 0.782, 21.868], [2.499, 2.561, 18.386], [5.207, 7.783, 21.668], [3.954, 7.787, 23.252], [3.957, 4.286, 23.256], [10.371, 0.803, 19.485], [6.424, 9.457, 19.933], [1.348, 0.942, 18.02], [1.371, 6.039, 22.148], [5.154, 1.107, 16.016], [3.741, 5.924, 19.561], [6.621, 6.033, 22.153], [7.734, 7.785, 21.866], [5.206, 4.284, 21.672], [10.458, 0.785, 21.669], [2.222, 7.664, 18.276], [0.003, 6.038, 23.622], [2.351, 5.83, 17.341], [0.725, 6.084, 19.938], [3.853, 4.125, 17.755], [2.484, 7.789, 21.86], [2.486, 0.788, 21.863], [7.867, 9.261, 17.271], [6.62, 2.531, 22.155], [7.82, 2.517, 18.274], [1.368, 9.538, 22.149], [9.21, 2.509, 19.767], [5.116, 0.844, 19.467], [10.498, 9.538, 23.624], [1.371, 2.537, 22.151], [2.809, 2.538, 23.68], [6.331, 1.136, 17.874], [6.314, 6.043, 19.982], [8.866, 4.695, 18.427], [6.381, 4.107, 18.256], [5.245, 9.534, 23.622], [9.208, 4.282, 23.252], [5.251, 2.534, 23.628], [5.253, 6.038, 23.628], [8.056, 9.534, 23.687], [2.485, 4.287, 21.865], [3.865, 2.513, 19.86], [10.424, 4.229, 19.562], [10.457, 4.283, 21.666], [2.479, 9.694, 17.908], [3.892, 9.527, 19.432], [10.386, 9.437, 13.794], [4.161, 6.469, 16.394], [5.533, 3.138, 15.631], [5.185, 7.944, 16.305], [4.104, 9.29, 16.611], [7.309, 4.3, 13.715], [1.276, 4.179, 18.031], [6.494, 0.35, 14.941], [1.262, 9.609, 19.989], [9.406, 10.02, 16.802], [1.812, 3.18, 13.59], [7.821, 8.966, 18.952], [9.204, 9.606, 19.852], [9.692, 5.181, 13.858], [0.93, 6.148, 16.092], [4.653, 6.741, 12.457], [7.16, 3.908, 15.369], [8.131, 9.135, 12.967], [0.488, 6.253, 14.376], [7.483, 9.478, 14.57], [4.728, 4.673, 16.224]]}, "structure_after_r2SCAN": {"cell_angstrom": [10.5, 10.5, 29.0], "elements": "Si Si O O O O Si Si O Si Si Si O O Si O O O O O Si Si Si O Si Si O O Si Si O Si O O O O O Si Si O O O O O O O O O O O Si O Si O O O Si O O O Si O O O O O O O O Si Si O O O O O Hf Hf Hf O O O Hf O O O O O Hf O Hf O Hf O O O O Hf O O Hf O Hf Hf Hf O O Hf Hf O Hf O O O O O Hf O O O O O Hf Hf Hf O Hf O Hf O O O O O O Hf O O O O O Hf O Hf O Al O O Ge O O O O O Al O Ge O O O O Ge O Ge Al Al", "tags": "1110111010001000001010101001111100010000111001100100101001011110011001011121111112121222212121211222122211121122221211122121211222111122222211211111111111111111111111", "positions_angstrom": [[1.944, 2.342, 12.253], [8.162, 1.057, 9.314], [1.753, 5.664, 9.625], [2.651, 1.291, 7.309], [9.694, 1.068, 17.74], [9.535, 10.06, 14.984], [4.508, 8.369, 12.188], [8.625, 1.405, 6.199], [3.982, 9.23, 13.474], [2.862, 2.906, 7.239], [1.826, 6.92, 8.592], [10.411, 3.842, 6.15], [2.941, 1.062, 12.484], [6.499, 3.457, 7.473], [7.624, 4.631, 7.517], [4.256, 3.054, 6.318], [7.015, 5.874, 6.693], [8.949, 10.359, 5.777], [6.012, 8.797, 11.859], [7.37, 8.236, 5.651], [0.27, 0.398, 11.06], [3.783, 0.12, 7.346], [2.773, 4.465, 9.975], [3.461, 9.398, 6.315], [7.523, 8.171, 11.848], [7.291, 8.768, 8.857], [8.755, 1.414, 7.843], [7.872, 6.667, 12.437], [8.572, 5.247, 12.773], [7.625, 4.034, 10.411], [0.469, 1.809, 11.884], [3.142, 0.113, 13.815], [2.096, 7.242, 5.446], [6.136, 8.044, 7.967], [7.091, 1.838, 5.713], [6.838, 8.184, 15.054], [9.135, 4.276, 7.062], [0.604, 6.722, 5.933], [6.324, 7.329, 6.504], [3.176, 3.6, 8.698], [3.437, 4.525, 15.444], [0.292, 9.722, 12.112], [7.58, 2.433, 10.03], [7.843, 4.937, 9.08], [9.776, 2.42, 5.568], [7.764, 8.066, 10.241], [1.585, 8.336, 9.302], [1.421, 3.504, 6.733], [3.222, 7.095, 7.769], [8.857, 4.396, 11.423], [3.409, 7.758, 6.291], [8.639, 8.682, 7.898], [4.953, 5.258, 11.793], [4.869, 7.239, 5.782], [3.443, 8.74, 11.037], [10.0, 7.893, 5.668], [8.78, 8.806, 6.25], [1.618, 0.222, 10.139], [7.026, 10.352, 9.105], [6.33, 4.58, 11.264], [2.988, 4.448, 13.871], [4.072, 5.252, 10.467], [2.325, 3.416, 11.108], [5.224, 0.85, 7.122], [3.758, 9.966, 8.807], [2.167, 5.795, 13.477], [4.355, 4.328, 13.002], [0.204, 5.249, 5.313], [0.657, 6.54, 7.551], [2.611, 9.472, 9.851], [5.748, 2.313, 6.601], [9.402, 0.51, 10.201], [6.371, 7.581, 17.849], [7.031, 2.46, 19.992], [8.685, 2.607, 23.602], [3.964, 1.021, 14.878], [7.84, 5.963, 18.035], [5.462, 4.401, 19.558], [5.311, 7.75, 19.599], [4.314, 1.115, 17.742], [1.748, 10.205, 14.502], [3.436, 6.111, 23.596], [0.725, 8.046, 19.284], [0.627, 2.609, 23.545], [9.181, 7.409, 18.859], [8.687, 6.105, 23.597], [3.429, 9.61, 23.599], [11.081, 7.862, 21.588], [9.832, 7.858, 23.174], [6.953, 5.475, 16.115], [7.245, 9.606, 22.074], [1.785, 2.62, 19.945], [9.833, 0.856, 23.177], [0.699, 9.294, 17.555], [8.358, 4.353, 21.785], [10.665, 7.84, 14.14], [8.643, 3.1, 16.26], [4.579, 0.858, 23.175], [5.831, 0.856, 21.59], [8.36, 0.854, 21.789], [3.041, 2.656, 18.313], [5.832, 7.856, 21.588], [4.579, 7.859, 23.172], [4.582, 4.358, 23.176], [10.919, 0.867, 19.381], [6.999, 9.498, 19.862], [1.885, 1.038, 17.942], [1.996, 6.111, 22.069], [5.568, 1.163, 15.948], [4.314, 6.082, 19.639], [7.245, 6.105, 22.074], [8.359, 7.858, 21.787], [5.831, 4.357, 21.592], [11.083, 0.858, 21.589], [2.59, 7.712, 18.078], [0.628, 6.11, 23.542], [2.687, 5.881, 17.118], [1.27, 6.143, 19.856], [4.324, 4.304, 17.721], [3.109, 7.862, 21.78], [3.11, 0.861, 21.783], [8.348, 9.358, 17.216], [7.244, 2.604, 22.075], [8.338, 2.6, 18.226], [1.993, 9.611, 22.069], [9.782, 2.571, 19.704], [5.662, 0.931, 19.383], [11.123, 9.611, 23.544], [1.996, 2.61, 22.071], [3.434, 2.61, 23.6], [6.828, 1.23, 17.786], [6.921, 6.144, 19.901], [9.379, 4.748, 18.376], [6.888, 4.198, 18.218], [5.87, 9.606, 23.542], [9.832, 4.355, 23.172], [5.876, 2.606, 23.548], [5.878, 6.11, 23.548], [8.681, 9.607, 23.607], [3.11, 4.36, 21.785], [4.447, 2.619, 19.77], [10.956, 4.296, 19.485], [11.082, 4.356, 21.586], [2.971, 9.76, 17.837], [4.45, 9.57, 19.326], [10.791, 9.505, 13.806], [4.542, 6.557, 16.225], [5.893, 3.21, 15.606], [5.617, 7.992, 16.214], [4.576, 9.364, 16.546], [7.536, 4.302, 13.644], [1.752, 4.222, 17.935], [6.898, 0.43, 14.871], [1.839, 9.667, 19.892], [9.852, 10.13, 16.692], [2.012, 3.179, 13.657], [8.41, 9.048, 18.885], [9.759, 9.684, 19.827], [9.868, 5.268, 13.758], [1.143, 6.098, 16.009], [4.753, 6.758, 12.419], [7.529, 3.949, 15.307], [8.282, 9.182, 12.824], [0.695, 6.271, 14.297], [7.855, 9.553, 14.456], [5.115, 4.774, 16.137]]}, "run_times": ["melt and quench of 2 cells with the learned potential PET-MAD, 64 runs (166 atoms): 2,075 to 5,449 s each on 4 vCPUs (AMD EPYC, Intel Xeon).", "r²SCAN relaxation, 128 runs (166 atoms): 101 to 726 s each on 16 vCPUs (AMD EPYC, Intel Xeon).", "HSE06 single point, 4 runs (166 atoms): 355 to 490 s each on 16 vCPUs (AMD EPYC)."]}